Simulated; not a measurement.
{"formula": "LaCoNiP2", "space_group": "I-4m2", "property": "orbital make-up of the electronic states", "method": {"name": "r²SCAN, with Löwdin's projections of the states", "program": "our DFT code", "known_error": "In our tests on 61 crystals, our DFT code and VASP agreed within 0.05 eV on a centre and 1 point on a share nine times in ten, but another choice of orbitals often changes a share by 10 to 60% of itself, and typically moves a centre by 0.1 eV, or by 0.3 for an early metal's d and 0.7 for a metal's p."}, "notes": ["Our DFT code projects the states on free atoms' orbitals, made orthogonal by Löwdin's method, and our own script averages over energy, so counts and shares are approximate.", "A shell's centre is the mean energy of the middle 80% of its filled states, over all its element's atoms, and its marks are the means around their 10% and 90% points. Its count includes its share of the bonds, so a formally empty shell has one too.", "Energies are from the Fermi level, and states are counted down to −12 eV, or −17 for La 5d and P 3p. A shell may have gaps between its marks, so its centre is a mean and needn't be a level. Weight in a distant band can pull a mark far out, and the centre too.", "Densities of states are of both spins, and are converged to about 5%, except beside narrow peaks and in dips. Those at the Fermi level are averaged over about 0.1 eV, so beside a steep edge they take in its tail.", "The rest of the states lies in shells that aren't named, such as most elements' outer s, or in no orbital, as between the atoms. Most metals' empty p shells aren't projected on, so their neighbours' counts and shares take in part of that weight.", "The d shell of La is wide enough to take in part of the neighbours' states, so its weight in the filled states and at the Fermi level can be too high.", "The f shell of La is empty in the free atom, so its count is mixed in from other states, and its weight in the filled states and at the Fermi level depends much on the projection.", "The remaining notes are on the crystal's structure and ground state.", "r²SCAN puts the magnetic metals Cr, Fe and Co too low in energy beside many of their compounds, so one that has been made can seem unstable, most of all where that element is among its competing phases.", "r²SCAN can give a metal moments that are too large, or that the real one lacks, and can choose the wrong order."], "structure": {"cell": {"a": 3.809, "c": 11.115}, "sites": [["La", "2a", 0, 0, 0], ["Co", "2c", 0, 0.5, 0.25], ["Ni", "2d", 0, 0.5, 0.75], ["P", "4e", 0, 0, 0.3554]], "relaxed_in": "r²SCAN", "starting_structure": "a calculated one from the Alexandria database"}, "values": {"filled_shells": {"La 5d": {"electrons_per_atom": 2.2, "centre_eV": null, "lower_mark_eV": null, "upper_mark_eV": -0.4}, "La 4f": {"electrons_per_atom": 0.2, "centre_eV": -1.91, "lower_mark_eV": -5.8, "upper_mark_eV": -0.2}, "Co 3d": {"electrons_per_atom": 7.9, "centre_eV": -2.54, "lower_mark_eV": -4.8, "upper_mark_eV": -0.9}, "Ni 3d": {"electrons_per_atom": 8.8, "centre_eV": -2.72, "lower_mark_eV": -4.7, "upper_mark_eV": -1.2}, "P 3p": {"electrons_per_atom": 3.7, "centre_eV": -4.3, "lower_mark_eV": -6.1, "upper_mark_eV": -1.1}}, "states_at_the_fermi_level_per_eV_per_atom": 0.42, "mean_states_per_eV_per_atom_in_ranges_from_the_fermi_level": {"−1.5 to 0 eV": 0.77, "−0.3 to 0 eV": 0.47, "0 to 0.3 eV": 0.37, "0 to 1.5 eV": 0.53}, "shares_at_the_fermi_level_percent": {"P 3p": 27, "Co 3d": 22, "La 5d": 21, "Ni 3d": 16, "La 4f": 5, "the rest": 9}, "states_at_the_fermi_level_per_eV_per_atom_of_its_element": {"La 5d": 0.43, "La 4f": 0.11, "Co 3d": 0.47, "Ni 3d": 0.33, "P 3p": 0.28}}, "ground_state": {"method": "r²SCAN", "program": "our DFT code", "energy_above_hull_meV_per_atom": 10, "magnetic_order": "ferromagnetic"}, "notes_on_the_results": {"notes": ["Part of La 5d lies far down, among the s bands, which pull its lower mark down to −9.5 eV, and can pull its centre too, which comes out at −3.12 eV, so neither is given as a value.", "Within 1.5 eV of the Fermi level the density of states, per eV and atom and averaged over about 0.1 eV, is highest (1.31) at the lower end of that range. Within 1.5 eV of the Fermi level it is lowest (0.31) at +1.45 eV."]}, "run_times": {"this_property": ["Our DFT code, r²SCAN single point with density of states (5 atoms, 10×10×10 k-mesh, 18×18×18 k-mesh for the density of states, spin-polarised): 74 s on 16 vCPUs (AMD EPYC)."]}}